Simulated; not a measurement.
{"property": "adsorption energy beyond DFT", "adsorbate": "CF2", "adsorbate_name": "difluorocarbene", "adsorbate_formula": "CF2", "surface": "bare α-Al₂O₃(0001)", "series": ["Adsorption of CFx on bare α-Al₂O₃(0001), changing the number of F", "Adsorption of CF2 on bare oxides, changing the oxide", "Adsorption of CF2 on bare Al₂O₃, changing its form and face", "Adsorption of CF2 on α-Al₂O₃(0001), changing how the surface is ended"], "definition": "The energy of the slab with one adsorbate, less those of the relaxed clean slab and the free adsorbate, so that a negative one means binding. It has no zero-point, thermal or spin–orbit term.", "slab": "The slab was cut from the bulk crystal, with 4 Al–O₃–Al layers, of which the lowest is held. Its back is bare and relaxed. Its cell has 56 Al and 84 O, and one adsorbate on one side, which is 0.73 per nm².", "structures": "A value beyond DFT is from single points on r²SCAN+rVV10's lattice and structures, and not at its own minimum. The structure with the adsorbate is the lowest found in which it stays whole, from poses that learned potentials proposed. Its C is bonded to 1 Al of the surface.", "methods": {"RPA": "Exact exchange and the RPA's correlation on PBEsol's orbitals, with PAW, cutoffs of 570 eV for the orbitals and 200 eV for the response, and the DFT code's own corrections for that cutoff and for the mesh. It takes the whole slab, without spin, in a cell 20 Å high, with the Γ point, and the free adsorbate in a box. rSE adds renormalised single excitations.", "the functionals": "Plane-wave PAW DFT, with a dipole correction and Gaussian smearing of 0.01 eV, extrapolated to none. r²SCAN+rVV10 relaxed the slabs at a cutoff of 570 eV with the Γ point. rev-vdW-DF2, RPBE-D3, HSE06-D3 and ωB97M-V are self-consistent single points on those structures, at 510 eV (570 for ωB97M-V). D3 is the dftd3 library's, with zero damping for RPBE and Becke–Johnson damping for HSE06. The free adsorbate is in a box, at Γ. The DFT code's cutoffs are the middle of a smooth edge, and its single points have its search for lower electronic states. The slab's runs have no spin, and that with the adsorbate was tested for a magnetic state."}, "known_errors": {"beyond DFT": "This sort of face and adsorbate is unchecked against measurements. Against 25 measured energies of small molecules on bare MgO, TiO₂ and ZnO, RPA+rSE erred by 0.15 eV (24%) on average, nearly all by binding too strongly, which met our marks; RPA erred by 0.09 eV (15%) on average, which met our marks; r²SCAN+rVV10 erred by 0.12 eV (20%) in the same cases. In 76 adsorptions on covalent faces, mostly weak ones (with a median of 0.4 eV), correcting a cluster to CCSD(T) moved RPA+rSE by 0.03 eV (6%) on average, and the RPA alone lay 0.09 eV (17%) from the result. In tests of convergence alone, a finer mesh or a higher response cutoff moved the RPA by 0.01 eV (1%) on average.", "the functionals": "Against 25 measured energies of small molecules on bare MgO, TiO₂ and ZnO, r²SCAN+rVV10 passed our check. It missed them by 0.12 eV on average (20% of their mean), always binding too strongly, and changes between like cases by 0.08 eV (23%). The other methods' errors in the energies were 9% in rev-vdW-DF2, 17% in RPBE-D3, 24% in HSE06-D3 and 19% in ωB97M-V. None of those adsorbates had F, so this case counts as unchecked. In 76 adsorptions of molecules on silicon and, less often, its oxide and nitride, mostly weak ones, the mean differences from our values corrected to CCSD(T) were 8% (0.05 eV) for r²SCAN+rVV10, 10% for rev-vdW-DF2, 12% for ωB97M-V, 15% for RPBE-D3 and 17% for HSE06-D3. In 70 random cases, two searches that were at least as thorough as this one differed by over 0.05 eV in five (by up to 1.2 eV, or about 50%), and in a sixth only one of them found a minimum with the molecule whole. So a lower structure is missed in a few per cent or more. In 25 cases, 1.3 to 2 times the area moved the energy by 0.02 eV on average (1%), and 0.19 at most. In 27 cases on nine crystalline faces, a slab half as thick again moved it by 0.01 eV on average (1%) and 0.08 at most, but on rutile TiO₂(110) the thickness moved it by up to 0.3 eV (12%)."}, "notes": ["In r²SCAN+rVV10 the search also met a lower product of a reaction, so the whole adsorbate is at best metastable."], "adsorption_energy_eV": {"RPA+rSE": -1.15, "RPA": -0.93, "r²SCAN+rVV10": -1.4, "rev-vdW-DF2": -1.27, "RPBE-D3": -1.15, "HSE06-D3": -1.24, "ωB97M-V": -1.07}, "agreement": "All the methods agree on the sign.", "parts_of_RPA+rSE_eV": {"without_correlation": -0.16, "RPA_correlation": -0.77, "single_excitations": -0.22}, "structure": {"about": "In Å, from the slab's nearest atom, with z along the outward normal.", "cell_ang": [[12.576, 0.0, 0.0], [-6.288, 10.891, 0.0], [0.0, 0.0, 24.0]], "adsorbate": ["C -0.18 1.27 1.56", "F 0.76 2.04 2.01", "F -1.31 1.73 2.01"], "nearest_atoms_of_the_slab": ["Al 0.00 0.00 0.00", "O -0.28 1.68 -0.45", "O 2.28 2.09 -0.44", "O -2.92 1.02 -0.43", "O 1.55 -0.54 -0.45", "O 0.67 4.11 -0.44", "O -2.19 3.64 -0.44", "O -1.29 -1.02 -0.44", "Al -1.81 2.11 -1.33", "Al 0.91 2.64 -1.62", "Al 3.59 3.16 -0.32", "Al -0.91 4.72 -0.36"]}, "run_times": ["the RPA on PBEsol's orbitals, in the DFT code, 2 runs (3 to 143 atoms): 18 to 49 s each on one H200.", "the RPA on PBEsol's orbitals, in the DFT code (140 atoms): 59 s on one H100."]}